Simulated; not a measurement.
{"formula": "Sr2SiSe4", "space_group": "P2_1/m", "property": "Bader charges", "method": {"name": "r²SCAN+rVV10, with Bader's analysis of the density", "program": "our DFT code", "known_error": "In our tests on over 100 crystals, our DFT code's and VASP's mean charges of an element differed by 0.01 e in the median, and by about 0.3 e at most, in perchlorates, where our DFT code's match a calculation with all the electrons."}, "notes": ["A Bader charge is not an oxidation state: in a salt it's usually smaller, and in an alloy it also counts how the atoms share the space.", "Our own script averages the atoms' charges, and gives any maximum of the density on a bond between two like atoms of a non-metal or metalloid to those atoms.", "The remaining notes are on the crystal's structure and ground state.", "The gap in r²SCAN+rVV10 is typically 20 to 30% too narrow, by our tests."], "structure": {"cell": {"a": 6.883, "b": 6.933, "c": 8.482, "beta": 108.1}, "sites": [["Sr", "2e", 0.2237, 0.25, 0.0531], ["Sr", "2e", 0.2669, 0.25, 0.5685], ["Si", "2e", 0.7793, 0.25, 0.2009], ["Se", "2e", 0.5873, 0.25, 0.3757], ["Se", "2e", 0.6071, 0.25, 0.9261], ["Se", "4f", 0.003, 0.0035, 0.7389]], "relaxed_in": "r²SCAN+rVV10", "starting_structure": "a calculated one from the Alexandria database"}, "values": {"mean_charges_e": {"Sr": 1.54, "Si": 2.27, "Se": -1.34}, "mean_basin_volumes_Å3": {"Sr": 19.7, "Si": 7.8, "Se": 36.3}}, "ground_state": {"method": "r²SCAN+rVV10", "program": "our DFT code", "energy_above_hull_meV_per_atom": 0, "magnetic_order": "none"}, "run_times": {"this_property": ["Our DFT code, r²SCAN+rVV10 single point with Bader charges (14 atoms, 96 k-points): 17 s on 16 vCPUs (AMD EPYC)."]}}